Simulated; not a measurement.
{"formula": "Sc3V2Si3", "space_group": "P6_3/mcm", "property": "magnetic ground state among collinear orders", "method": {"name": "r²SCAN", "program": "dft", "known_error": "On metals of V to Ni other than oxides and halides in our tests, it told rightly whether a magnet has a net moment or is an antiferromagnet in 82 of 96, made strong magnets' net moments 14% too large on average, and gave moments to 13 of 22 that have no magnetic order. Its competing phases and elements may have used any of our builds. Put on one zero, their energies agreed within 0.13 meV per atom in nine of ten, but about one magnetic run in fifty ended in another state."}, "notes": ["The moments are spins alone, and a site's is that within a sphere whose radius is about 0.4 of its atom's shortest bond.", "Plain r²SCAN's moments in the antiferromagnetic metals that we tested were about right where the measured ones are large, but 1 to 2 μB too high where those are about 2 μB or less. Plain r²SCAN also gives moments, small or large, to many metals that have no magnetic order."], "caution": "Some of these results are doubtful; see the notes after them.", "values": {"magnetic_order": "antiferromagnetic", "kind_of_order_is_decided_in_this_method": true, "net_moment_μB_per_formula_unit": 0.0, "site_moments_μB": {"V": [1.44, -1.44]}, "list_of_orders": [{"order": "the ground state's order (spins opposed in all of the V–V pairs at 2.58 Å and 2/3 at 4.40 Å)", "energy_meV_per_magnetic_atom": -59}, {"order": "spins opposed in all of the V–V pairs at 2.58 Å and 1/3 at 4.40 Å (1.1 μB on V)", "energy_meV_per_magnetic_atom": -47}, {"order": "spins opposed in all of the V–V pairs at 2.58 Å and none at 4.40 Å", "energy_meV_per_magnetic_atom": -40}, {"order": "spins opposed in all of the V–V pairs at 2.58 Å and all at 4.40 Å (1.0 μB on V)", "energy_meV_per_magnetic_atom": -22}, {"order": "parallel spins (0.1 μB on V)", "energy_meV_per_magnetic_atom": 0}]}, "structure": {"cell": {"a": 7.668, "c": 5.23}, "sites": [["Sc", "6g", 0.2448, 0, 0.25], ["V", "4d", "1/3", "2/3", 0], ["Si", "6g", 0.5977, 0, 0.25]], "relaxed_in": "r²SCAN", "starting_structure": "a calculated one from the Materials Project"}, "ground_state": {"method": "r²SCAN", "program": "dft", "energy_above_hull_meV_per_atom": 25}, "notes_on_the_results": {"notes": ["By their coarse meshes of k-points, the list's energies can be several meV off.", "Spins are opposed in all of the V–V pairs at 2.61 Å. Only some starts reach its moments, and DFT often gives such a metal moments that the real one lacks, so this one's may not be real.", "This is the lowest state found from 15 collinear starts. The list's distances and energies, per V, are from rougher runs with fewer k-points, on the structure relaxed from parallel spins. With the two compared states relaxed and with the full k-points, this state lies 79 meV per V below parallel spins. The list leaves out further states, from −4.3 up.", "In its magnetic order, a distortion shifts atoms by up to 0.01 Å, which is averaged out in the structure that is given."]}}